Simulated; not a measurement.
{"formula": "ZrMo2", "space_group": "Fd-3m", "property": "relaxed structure and ground state", "method": {"name": "PBE0", "program": "dft", "in_general": "The crystal is relaxed with density functional theory in a plane-wave PAW code, using PBE0, a hybrid functional with a quarter of exact exchange, with spin. DFT starts from a learned potential's guess (PET-MAD or PET-OMat) where that lies near the starting structure, and from the starting structure too where the guess goes far. A few collinear magnetic orders are tried wherever a moment survives, and the relaxation keeps the starting symmetry unless such an order lowers it. All this is at 0 K, for perfectly ordered crystals, without zero-point energy, spin–orbit coupling, a Hubbard U or long-range dispersion forces. Here r²SCAN relaxes each crystal first and searches its magnetic orders. PBE0 then relaxes it again on a coarser k-mesh, and its energy is corrected to the usual mesh by the change that r²SCAN shows between the two. In HSE06, where we tested it, that leaves an error of about 2 meV per atom in an insulator, and up to 20 in a metal. Where both functionals give a crystal no moments and a gap of over 0.15 eV, and r²SCAN shows that the coarser mesh displaces its structure, that is corrected in the same way."}, "notes": ["PBE0 began from r²SCAN's result, and ran on a coarser k-mesh. Its energy is corrected to the usual mesh by the change that r²SCAN shows between the two, which in a metal leaves it uncertain by 5 to 20 meV per atom."], "values": {"volume_Å3_per_atom": 18.03, "density_g_per_cm3": 8.69, "formation_energy_eV_per_atom": -0.127, "band_gap_eV": 0.0, "magnetic_order": "ferromagnetic", "net_spin_moment_μB_per_formula_unit": 0.14, "largest_atomic_spin_moment_μB": 0.05}, "structure": {"origin_choice": 2, "cell": {"a": 7.564}, "sites": [["Zr", "8a", 0.125, 0.125, 0.125], ["Mo", "16d", 0.5, 0.5, 0.5]], "relaxed_in": "PBE0", "starting_structure": "a measured one from the Crystallography Open Database", "before_relaxation": {"space_group": "Fd-3m", "origin_choice": 2, "cell": {"a": 7.587}, "sites": [["Zr", "8a", 0.125, 0.125, 0.125], ["Mo", "16d", 0.5, 0.5, 0.5]]}}, "measured": ["Measured at an unlisted temperature: a = 7.587 Å (Rapp, Journal of the Less-Common Metals 21, 27, 1970; COD 1522745). The relaxed volume is 0.9% smaller."], "notes_on_the_results": {"notes": ["Relaxed ZrMo₂: space group Fd-3m, 6 atoms in the primitive cell, 18.03 Å³ per atom, 8.69 g/cm³", "Neighbours: Zr has 12 Mo at 3.14 Å and 4 Zr at 3.28 Å. Mo has 6 Mo at 2.67 Å and 6 Zr at 3.14 Å [icosahedron].", "Formation energy: −0.127 eV per atom, from hcp Zr (space group P6_3/mmc) and bcc Mo (space group Im-3m).", "Magnetism: ferromagnetic, with a net moment of 0.14 μB per formula unit (μ₀M = 0.031 T). The moments within atomic spheres, whose radii are about 0.4 of each atom's shortest bond and so grow with it, are Mo 0.05 μB. r²SCAN gives smaller moments or none. These came from a start with parallel high spins in PBE0, which ended 2 meV per atom below its run from r²SCAN's state, before any atom moved. Opposed spins of that size weren't tried, so they may lie lower.", "r²SCAN had relaxed the crystal to 18.27 Å³ per atom.", "Band gap (PBE0): none, so it is a metal."]}, "run_times": {"this_calculation": ["r²SCAN single point, 11 runs (6 atoms): from 2 s (5×5×5 k-mesh) to 24 s (7×7×7 k-mesh, spin-polarised, light settings) on 4 vCPUs, summing to 97 s.", "r²SCAN relaxation (6 atoms, 7×7×7 k-mesh, 4 steps): 15 s on 4 vCPUs (Intel Xeon 6975P-C).", "PBE0 single point, 3 runs (6 atoms, 5×5×5 k-mesh): from 12 s to 36 s (spin-polarised) on 16 vCPUs, summing to 82 s.", "PBE0 relaxation, 2 runs (6 atoms, 5×5×5 k-mesh): 41 s (4 steps) and 85 s (spin-polarised, 5 steps) on 16 vCPUs (AMD EPYC).", "Together these used 63 vCPU-minutes."]}}